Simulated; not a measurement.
{"material": "amorphous SiO₂/largely crystalline HfO₂ with an oxide layer of 75% P and 25% Zr", "family": "dipole layers between amorphous silica and largely crystalline hafnia", "design": {"dopant": "Zr", "codopant": "P", "share": 75}, "added_cations_1e14_per_cm2": {"P": 5.44, "Zr": 1.81}, "method": "Learned potentials made this structure. NEP89 quenched the two films, and PET-MAD relaxed them, and then, with every mass set to 25 u, melted the middle of the stack at 5000 K, held it at 3200 K for 4.5 ps, cooled it to 1400 K in 9 ps and then to 100 K, and relaxed it. r²SCAN at 500 eV (PAW, Γ point, dipole correction) then relaxed it for up to 12 steps, towards 0.12 eV/Å. Atoms tagged 0 stayed where the potentials put them, and those tagged 2 moved as one body. The undoped stacks' and crystalline oxides' values were calculated beforehand in the DFT code, with the same PAW files. A threshold shift is the vacuum step of a blank, which is the same stack with a layer of HfO₂, less this stack's. In trials with P alone, no chain of bonds joined the silica to the hafnia in 3 of 16 cells. The shift of such a cell is that of two separate faces with the oxide between them, and not of a bonded gate stack.", "check_against_measurements": "This method missed its check: for six elements, differences between mean shifts were 0.32 V off, where 0.25 was allowed and predicting no change gives 0.44. That supports a large change's direction, and not its size. The other quantities are unchecked. No measured shift was compared for P. No measured shift was compared for Zr.", "limits": "There is no silicon channel, gate metal or fixed charge, and the layer was put at the interface by hand. The potentials have no explicit long-range electrostatics. PET-MAD's energies favour large dipoles more than r²SCAN's do, so it probably exaggerates differences between layers. The slab's free faces can set its gap. The melt's height is fixed by an assumed volume for each oxide, which the added thickness mostly repeats.", "note": "This is one small glass. Its step scatters from glass to glass by 0.6 to 1.2 V, depending on the layer, so only the mean of many is a prediction. A state's shares are as the DFT code divides it among the atoms, and another division would give other shares.", "zero_of_the_shifts": "The blank only adds HfO₂ to HfO₂, which should shift nothing, yet its vacuum step lies 0.26 ± 0.05 V from that of the stack with no layer, for an unknown cause. So the zero of these shifts is unsure by about that much, and those from the blank were mostly more negative than the measured ones.", "threshold_shift_of_all_cells_V": {"mean": -0.471, "standard_error": 0.108, "cells": 128, "mean_from_the_stack_with_no_layer": -0.206}, "r2SCAN": {"vacuum_step_hafnia_less_silica_eV": -0.582, "slab_gap_eV": 3.64, "highest_filled_state_shares": {"Si": 0.0, "O": 0.94, "Hf": 0.02, "Zr": 0.0, "P": 0.04}, "lowest_empty_state_shares": {"Si": 0.01, "O": 0.34, "Hf": 0.06, "Zr": 0.58, "P": 0.01}, "threshold_shift_V": -1.56, "largest_force_left_eV_per_angstrom": 0.068, "dopants": {"P": {"effective_coordination_number": 3.88, "oxygen_bond_angstrom": 1.537, "share_of_its_oxygens_on_Si": 0.09, "share_of_its_oxygens_on_Hf": 0.73}, "Zr": {"effective_coordination_number": 4.46, "oxygen_bond_angstrom": 2.057, "share_of_its_oxygens_on_Si": 0.3, "share_of_its_oxygens_on_Hf": 0.7}}, "Si_O_Si_bridges": 45, "oxygens_on_one_Si": 6, "O_O_bonds": 0}, "structure_from_the_learned_potentials": {"cell_angstrom": [10.5, 10.5, 30.0], "elements": "Si Si O O O Si O Si Si O O Si O O Si O O O O O O Si O O Si Si Si Si O O O Si O O O O Si O Si O O O O O Si O O O Si O O Si O Si O O Si O O O Si O Si O O O O O Si O Si O Hf O Hf O O O O O O O O O Hf Hf Hf Hf O O O O O O O Hf Hf Hf O O O O O Hf Hf O O O O Hf O Hf O O O Hf O Hf Hf O Hf O O Hf O O O O Hf Hf Hf O Hf O O O O O Hf O Hf O O O Zr Zr P O O O P O O O O O P O O O O O O O P P O O O O P", "tags": "110100111011100001001011010000100110001000000011011111000101111100111011111111111121212121222112112221222221222212122122121212212121112121111222111111111111111111111111111", "positions_angstrom": [[8.939, 4.57, 13.146], [5.699, 7.51, 9.456], [6.332, 1.3, 5.148], [5.208, 3.529, 13.109], [5.314, 8.679, 8.355], [4.929, 1.329, 6.001], [2.477, 10.284, 12.172], [7.796, 3.699, 10.503], [1.762, 4.784, 11.193], [9.841, 3.925, 6.875], [6.515, 4.562, 11.064], [8.629, 1.037, 11.455], [1.101, 3.303, 11.346], [1.359, 10.039, 5.394], [8.41, 9.022, 7.342], [3.289, 8.158, 5.575], [5.456, 6.79, 6.371], [8.989, 4.137, 11.553], [3.045, 9.826, 7.587], [9.927, 9.384, 6.913], [4.448, 6.6, 9.963], [8.284, 3.799, 7.336], [2.007, 1.138, 9.976], [8.792, 1.288, 13.048], [10.483, 0.13, 6.04], [10.169, 6.994, 12.138], [7.74, 1.018, 5.922], [6.879, 6.454, 7.065], [4.402, 2.863, 6.081], [0.426, 1.409, 6.91], [10.067, 1.224, 10.755], [3.821, 6.833, 6.354], [3.861, 0.31, 5.311], [7.394, 4.652, 13.597], [9.708, 3.48, 14.096], [8.003, 7.577, 6.737], [0.567, 2.962, 7.301], [3.082, 6.84, 7.832], [0.791, 2.139, 10.255], [7.867, 2.301, 6.909], [8.279, 9.181, 8.934], [9.19, 0.723, 5.168], [6.716, 6.516, 8.685], [3.444, 5.372, 5.727], [4.472, 10.071, 8.361], [1.948, 3.514, 6.727], [3.881, 1.935, 11.59], [4.216, 10.377, 9.951], [2.856, 9.693, 5.957], [9.433, 6.102, 13.288], [7.594, 2.094, 10.776], [3.421, 5.787, 8.987], [6.565, 8.119, 10.675], [9.724, 1.863, 14.226], [8.104, 3.951, 8.928], [0.556, 2.949, 8.919], [3.469, 4.04, 6.677], [0.328, 8.323, 12.718], [7.447, 10.14, 6.704], [9.134, 7.496, 10.959], [6.113, 4.74, 12.638], [3.175, 4.569, 11.953], [3.726, 3.179, 12.608], [2.884, 2.852, 13.909], [3.98, 4.497, 8.182], [5.157, 0.792, 7.535], [2.095, 5.263, 9.697], [8.198, 9.996, 11.366], [3.173, 0.617, 10.963], [7.414, 4.981, 6.641], [8.093, 8.662, 10.469], [0.84, 5.978, 11.702], [7.773, 1.713, 20.632], [9.427, 5.989, 19.767], [7.427, 6.496, 20.739], [4.444, 1.272, 16.192], [2.037, 0.398, 20.171], [8.457, 4.391, 17.182], [6.0, 3.576, 17.221], [10.443, 6.967, 17.042], [5.858, 2.3, 21.123], [7.684, 9.658, 15.479], [2.39, 9.594, 24.844], [7.667, 7.861, 18.966], [2.388, 2.91, 23.318], [5.884, 9.068, 19.413], [5.888, 8.159, 23.324], [2.311, 4.086, 18.428], [4.138, 6.756, 22.838], [7.384, 10.258, 20.16], [9.39, 9.591, 24.849], [7.638, 9.278, 23.031], [2.388, 1.534, 24.791], [0.789, 3.153, 19.183], [1.863, 5.686, 19.868], [4.14, 0.245, 24.416], [0.557, 6.888, 20.684], [2.59, 1.712, 15.409], [2.389, 6.785, 24.793], [0.638, 9.278, 23.028], [0.641, 6.757, 22.837], [2.493, 2.742, 21.243], [0.638, 4.028, 23.025], [5.888, 2.911, 23.318], [7.64, 0.244, 24.417], [2.386, 4.343, 24.845], [7.637, 6.758, 22.838], [3.606, 9.992, 17.683], [4.137, 1.507, 22.834], [7.639, 5.494, 24.417], [0.641, 1.506, 22.833], [9.389, 2.91, 23.318], [9.361, 2.813, 21.277], [5.89, 4.339, 24.847], [6.154, 8.037, 21.15], [4.138, 5.494, 24.419], [7.64, 1.506, 22.834], [8.704, 6.236, 17.874], [0.639, 5.494, 24.416], [9.389, 6.781, 24.791], [9.176, 9.327, 19.559], [4.139, 4.028, 23.03], [0.584, 8.525, 19.442], [9.389, 8.16, 23.322], [1.92, 5.481, 16.978], [4.142, 9.281, 23.027], [9.389, 1.53, 24.787], [2.085, 2.785, 16.838], [2.39, 8.161, 23.321], [2.632, 9.101, 19.517], [0.64, 0.245, 24.414], [5.851, 5.439, 21.129], [0.658, 1.904, 20.632], [2.289, 7.904, 17.563], [5.888, 9.588, 24.852], [4.002, 1.821, 18.634], [9.389, 4.341, 24.845], [2.424, 7.909, 21.17], [4.022, 1.542, 20.7], [9.683, 0.618, 20.103], [3.558, 8.518, 16.002], [5.89, 1.528, 24.785], [7.639, 4.028, 23.028], [5.886, 6.78, 24.793], [1.277, 9.715, 13.673], [4.057, 6.08, 20.534], [6.905, 8.315, 15.725], [9.085, 1.206, 15.634], [9.185, 9.929, 17.475], [4.091, 8.315, 13.815], [7.174, 3.931, 18.017], [4.58, 6.551, 15.373], [7.784, 7.268, 16.311], [7.67, 2.846, 19.001], [5.331, 6.193, 12.892], [5.917, 0.287, 18.069], [5.032, 7.148, 14.064], [10.169, 9.49, 15.163], [1.834, 7.407, 15.319], [7.049, 5.325, 18.828], [2.581, 10.069, 15.184], [9.249, 8.072, 21.217], [5.643, 8.655, 16.497], [6.499, 7.843, 14.277], [4.558, 0.795, 17.638], [9.128, 10.177, 15.996], [4.33, 7.667, 19.236], [0.732, 1.23, 14.174], [3.991, 4.48, 19.4], [4.406, 10.084, 20.328], [1.423, 6.883, 16.717]]}, "structure_after_r2SCAN": {"cell_angstrom": [10.5, 10.5, 30.0], "elements": "Si Si O O O Si O Si Si O O Si O O Si O O O O O O Si O O Si Si Si Si O O O Si O O O O Si O Si O O O O O Si O O O Si O O Si O Si O O Si O O O Si O Si O O O O O Si O Si O Hf O Hf O O O O O O O O O Hf Hf Hf Hf O O O O O O O Hf Hf Hf O O O O O Hf Hf O O O O Hf O Hf O O O Hf O Hf Hf O Hf O O Hf O O O O Hf Hf Hf O Hf O O O O O Hf O Hf O O O Zr Zr P O O O P O O O O O P O O O O O O O P P O O O O P", "tags": "110100111011100001001011010000100110001000000011011111000101111100111011111111111121212121222112112221222221222212122122121212212121112121111222111111111111111111111111111", "positions_angstrom": [[9.02, 4.704, 13.122], [5.715, 7.519, 9.463], [6.332, 1.3, 5.148], [5.291, 3.671, 13.053], [5.314, 8.679, 8.355], [4.929, 1.329, 6.001], [2.603, 10.369, 12.205], [7.834, 3.798, 10.518], [1.782, 4.879, 11.178], [9.841, 3.925, 6.875], [6.579, 4.715, 11.041], [8.646, 1.124, 11.484], [1.106, 3.406, 11.348], [1.359, 10.039, 5.394], [8.41, 9.022, 7.342], [3.289, 8.158, 5.575], [5.456, 6.79, 6.371], [9.045, 4.28, 11.524], [3.045, 9.826, 7.587], [9.927, 9.384, 6.913], [4.456, 6.612, 9.959], [8.284, 3.799, 7.336], [2.036, 1.217, 10.037], [8.883, 1.362, 13.067], [10.483, 0.13, 6.04], [10.25, 7.138, 12.146], [7.74, 1.018, 5.922], [6.879, 6.454, 7.065], [4.402, 2.863, 6.081], [0.426, 1.409, 6.91], [10.072, 1.302, 10.759], [3.821, 6.833, 6.354], [3.861, 0.31, 5.311], [7.475, 4.813, 13.567], [9.802, 3.602, 14.041], [8.003, 7.577, 6.737], [0.567, 2.962, 7.301], [3.082, 6.84, 7.832], [0.81, 2.208, 10.287], [7.867, 2.301, 6.909], [8.279, 9.181, 8.934], [9.19, 0.723, 5.168], [6.716, 6.516, 8.685], [3.444, 5.372, 5.727], [4.472, 10.071, 8.361], [1.948, 3.514, 6.727], [3.977, 2.039, 11.54], [4.23, 10.421, 9.938], [2.856, 9.693, 5.957], [9.553, 6.218, 13.295], [7.608, 2.212, 10.864], [3.43, 5.795, 8.986], [6.58, 8.147, 10.675], [9.863, 1.99, 14.181], [8.104, 3.951, 8.928], [0.556, 2.949, 8.919], [3.469, 4.04, 6.677], [0.387, 8.481, 12.717], [7.447, 10.14, 6.704], [9.169, 7.62, 11.001], [6.19, 4.896, 12.617], [3.23, 4.668, 11.87], [3.819, 3.301, 12.537], [2.977, 3.003, 13.841], [3.98, 4.497, 8.182], [5.157, 0.792, 7.535], [2.076, 5.296, 9.657], [8.155, 10.104, 11.345], [3.242, 0.703, 10.975], [7.414, 4.981, 6.641], [8.095, 8.737, 10.489], [0.924, 6.131, 11.675], [7.983, 1.952, 20.548], [9.636, 6.234, 19.684], [7.619, 6.721, 20.668], [4.633, 1.499, 16.112], [2.241, 0.655, 20.068], [8.706, 4.619, 17.105], [6.26, 3.792, 17.065], [10.614, 7.24, 16.95], [6.068, 2.548, 21.044], [7.891, 9.839, 15.311], [2.596, 9.816, 24.764], [7.851, 8.076, 18.912], [2.594, 3.132, 23.239], [6.085, 9.311, 19.362], [6.093, 8.381, 23.244], [2.482, 4.376, 18.319], [4.344, 6.978, 22.758], [7.582, 10.491, 20.112], [9.595, 9.812, 24.769], [7.844, 9.5, 22.952], [2.593, 1.756, 24.711], [1.005, 3.404, 19.103], [2.036, 5.968, 19.721], [4.346, 0.467, 24.336], [0.755, 7.144, 20.606], [2.748, 1.899, 15.369], [2.594, 7.007, 24.714], [0.844, 9.5, 22.949], [0.847, 6.979, 22.758], [2.699, 2.986, 21.166], [0.844, 4.25, 22.946], [6.094, 3.133, 23.239], [7.845, 0.466, 24.337], [2.592, 4.565, 24.765], [7.843, 6.98, 22.758], [3.824, 10.222, 17.626], [4.343, 1.729, 22.755], [7.845, 5.716, 24.338], [0.847, 1.728, 22.753], [9.594, 3.132, 23.238], [9.565, 3.057, 21.191], [6.096, 4.561, 24.768], [6.338, 8.256, 21.078], [4.344, 5.716, 24.34], [7.846, 1.728, 22.754], [8.899, 6.467, 17.806], [0.845, 5.716, 24.336], [9.595, 7.003, 24.712], [9.364, 9.569, 19.51], [4.345, 4.25, 22.951], [0.783, 8.788, 19.374], [9.594, 8.382, 23.243], [2.082, 5.743, 16.809], [4.348, 9.502, 22.947], [9.594, 1.752, 24.707], [2.273, 3.012, 16.77], [2.596, 8.383, 23.242], [2.828, 9.36, 19.45], [0.845, 0.467, 24.335], [6.036, 5.679, 21.027], [0.862, 2.156, 20.549], [2.466, 8.135, 17.471], [6.094, 9.81, 24.773], [4.244, 2.049, 18.558], [9.595, 4.563, 24.766], [2.639, 8.139, 21.082], [4.235, 1.799, 20.624], [9.886, 0.866, 20.007], [3.775, 8.759, 15.979], [6.096, 1.75, 24.706], [7.845, 4.25, 22.949], [6.092, 7.002, 24.714], [1.435, 9.785, 13.727], [4.253, 6.336, 20.434], [7.095, 8.514, 15.604], [9.246, 1.393, 15.622], [9.239, 10.12, 17.439], [4.271, 8.533, 13.755], [7.404, 4.146, 17.904], [4.72, 6.781, 15.342], [7.958, 7.488, 16.238], [7.867, 3.051, 18.894], [5.405, 6.343, 12.87], [6.143, 0.505, 17.966], [5.17, 7.343, 14.018], [10.373, 9.675, 15.223], [1.975, 7.724, 15.206], [7.252, 5.529, 18.727], [2.779, 10.285, 15.175], [9.453, 8.301, 21.142], [5.845, 8.918, 16.362], [6.67, 7.984, 14.179], [4.786, 1.029, 17.556], [9.272, 10.368, 15.965], [4.536, 7.917, 19.127], [0.864, 1.355, 14.117], [4.167, 4.742, 19.287], [4.608, 10.332, 20.264], [1.583, 7.152, 16.598]]}, "run_times": ["melt and quench of 2 cells with the learned potential PET-MAD, 64 runs (171 atoms): 2,041 to 5,690 s each on 4 vCPUs (AMD EPYC, Intel Xeon).", "r²SCAN relaxation, 128 runs (171 atoms): 149 to 889 s each on 16 vCPUs (AMD EPYC, Intel Xeon).", "HSE06 single point, 4 runs (171 atoms): 454 to 640 s each on 16 vCPUs (AMD EPYC, Intel Xeon)."]}